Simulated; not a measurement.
{"material": "Pm-3m YMg(110) on Pm-3m HfRu(110)", "family": "joints between two conductors", "design": {"substrate": "HfRu", "film": "YMg", "fit": 1}, "method": "One abrupt interface between two stoichiometric slabs in vacuum, at 0 K, with the film strained to the substrate. Indices are on the axes of each space group's standard setting. Each crystal was relaxed beforehand in r²SCAN+rVV10 in VASP. The learned potential PET-MAD ranked its faces and endings, and with D3 chose the arrangement, and but for magnetic metals and some other magnets set the film's thinning and inner displacements and each slab's far face, which DFT holds as they are. r²SCAN+rVV10 in our DFT code (PAW, 480 eV, dipole correction) relaxed up to 6 Å on each side of the interface, and the same atoms of each slab alone, for up to three pairs of endings. The values are those of the pair with the highest work of separation less the cost of its two cuts, which is the potential's less what the bare slabs gain in DFT.", "check_against_measurements": {"summary": "The works were compared with published values for 30 pairs. The 6 pairs of solid elements, whose values rest on estimated surface energies, were 0.27 J/m² off (root mean square), but the 24 of a metal on a carbide, nitride or boride, mostly measured as liquid drops and then raised by 28% (the median by which the solid metals' calculated surface energies exceed their liquids' measured surface tensions), were 1.3 J/m² too high on average, and their differences hardly beat predicting none (1.15 against 1.26 J/m²). The work functions of 41 faces, nearly all of elements, were 0.31 eV off, and 0.11 eV too low on average. Works between other compounds, and the distance, are unchecked. About a fifth of the library was added after this comparison: most of its magnets, ordered alloys and semimetals, every crystal of over 24 atoms, and those with Pr, Nd or a noble gas.", "properties": {"work of separation": {"bar": "missed, with an error in a change of 1.18 J/m², against a bar of 0.45 and 1.44 for predicting no change", "least_change_taken_as_resolved": "1.45 J/m²"}, "contact potential": {"bar": "missed, with an error in a change of 0.41 eV, against a bar of 0.30 and 0.82 for predicting no change", "least_change_taken_as_resolved": "0.45 eV"}}}, "warnings": ["Nothing tests how far the two crystals would react in time, or whether this interface could be grown. Other faces, endings or oxygen contents can give very different values."], "substrate": {"formula": "HfRu", "space_group": "Pm-3m", "lattice_lengths_A": [3.219, 3.219, 3.219], "face": "(110)", "cells_in_the_ending": 1, "outer_planes_before_relaxing": "HfRu, HfRu at 2.3 Å", "on_the_relaxed_bare_face": "each element's outermost atom lies at a depth of 0.0 Å for Hf and 0.2 Å for Ru", "bare_work_function_eV": 4.48}, "film": {"formula": "YMg", "space_group": "Pm-3m", "lattice_lengths_A": [3.802, 3.802, 3.802], "face": "(110)", "cells_in_the_ending": 1, "outer_planes_before_relaxing": "YMg, YMg at 2.7 Å", "on_the_relaxed_bare_face": "each element's outermost atom lies at a depth of 0.0 Å for Mg and 0.2 Å for Y", "note": "The lattice lengths are the unstrained crystal's, and the bare levels the strained film's.", "bare_work_function_eV": 3.78}, "fit": "3 cells of YMg(110) on 4 of HfRu(110), with [1-11] along [001], in 58.6 Å² and 78 atoms; the film is strained by −2.2% and −2.2% in the plane and +0.9% along its normal", "values": {"work_of_separation_J_per_m2": 3.07, "shortest_distance_across_A": 2.82, "contact_potential_eV": -0.7}, "standard_errors": {}, "definitions": {"work_of_separation_J_per_m2": "The energy to part the interface into two relaxed slabs, with the film still strained.", "shortest_distance_across_A": "The shortest distance between an atom of the substrate and one of the film.", "contact_potential_eV": "The film's work function less the substrate's, on the bare faces that join."}, "search": ["the learned potential PET-MAD, with D3's dispersion, relaxed 32 placings, and has a work of separation of 3.24 J/m² for this one", "HfRu ends, before relaxing and in one cell of its face, in HfRu, HfRu at 2.3 Å", "YMg ends, before relaxing and in one cell of its face, in YMg, YMg at 2.7 Å"], "other_endings": [], "bonding": "shortest distance across 2.82 Å (Mg–Ru, the film's atom first); contacts within 1.17 times their covalent radii and 0.7 Å of both atoms' shortest: Mg–Ru 6.8 per nm² at 2.82–3.01 Å, Y–Ru 6.8 per nm² at 2.92–3.13 Å, Mg–Hf 6.8 per nm² at 3.00–3.11 Å, Y–Hf 6.8 per nm² at 3.09–3.29 Å", "structure": {"cell_A": [[6.439, 0.0, 0.0], [0.0, 9.106, 0.0], [0.0, 0.0, 38.4]], "symbols": "Hf Ru Hf Ru Hf Ru Hf Ru Hf Ru Hf Ru Hf Ru Hf Ru Hf Ru Hf Ru Hf Ru Hf Ru Hf Ru Hf Ru Hf Ru Hf Ru Hf Ru Hf Ru Hf Ru Hf Ru Hf Ru Hf Ru Hf Ru Hf Ru Y Mg Y Mg Y Mg Y Mg Y Mg Y Mg Y Mg Y Mg Y Mg Y Mg Y Mg Y Mg Y Mg Y Mg Y Mg", "substrate_atoms": 48, "positions_from_the_learned_potential_A": [[0.01, 2.28, 6.74], [1.62, 9.1, 6.97], [0.0, 9.1, 9.03], [1.61, 2.27, 9.08], [0.0, 2.28, 11.37], [1.61, 0.0, 11.37], [0.0, 9.1, 13.64], [1.61, 2.28, 13.65], [6.43, 2.31, 15.96], [1.61, 0.0, 15.92], [0.01, 9.07, 18.12], [1.57, 2.29, 18.2], [0.01, 6.83, 6.74], [1.62, 4.55, 6.97], [0.0, 4.55, 9.03], [1.61, 6.83, 9.08], [0.0, 6.83, 11.37], [1.61, 4.55, 11.37], [6.44, 4.55, 13.63], [1.61, 6.83, 13.64], [0.0, 6.79, 15.96], [1.61, 4.56, 15.93], [0.01, 4.55, 18.28], [1.65, 6.82, 18.2], [3.22, 2.28, 6.74], [4.83, 9.1, 6.97], [3.22, 9.1, 9.03], [4.83, 2.27, 9.08], [3.22, 2.28, 11.37], [4.83, 0.0, 11.37], [3.22, 0.0, 13.64], [4.83, 2.28, 13.65], [3.21, 2.32, 15.96], [4.83, 0.0, 15.91], [3.21, 0.04, 18.13], [4.81, 2.28, 18.18], [3.22, 6.83, 6.74], [4.83, 4.55, 6.97], [3.22, 4.55, 9.03], [4.83, 6.83, 9.08], [3.22, 6.83, 11.37], [4.83, 4.55, 11.37], [3.22, 4.56, 13.63], [4.83, 6.83, 13.65], [3.23, 6.81, 15.97], [4.83, 4.56, 15.94], [3.21, 4.56, 18.29], [4.85, 6.84, 18.18], [5.9, 1.53, 31.49], [2.69, 1.53, 31.66], [1.6, 0.01, 28.96], [0.53, 3.05, 28.86], [5.89, 1.54, 26.21], [2.67, 1.54, 26.21], [1.6, 0.02, 23.36], [0.47, 3.0, 23.64], [6.24, 1.75, 20.64], [3.05, 1.86, 20.49], [1.61, 4.57, 31.49], [4.83, 4.57, 31.66], [3.75, 3.05, 28.96], [2.68, 6.09, 28.86], [1.6, 4.57, 26.21], [4.82, 4.57, 26.21], [3.72, 3.04, 23.55], [2.73, 6.14, 23.65], [1.61, 4.56, 21.2], [4.83, 4.56, 20.9], [3.76, 7.6, 31.49], [0.54, 7.6, 31.66], [5.9, 6.09, 28.96], [4.83, 0.02, 28.86], [3.75, 7.61, 26.21], [0.53, 7.61, 26.21], [5.91, 6.1, 23.55], [4.82, 0.02, 23.35], [3.43, 7.36, 20.65], [0.18, 7.26, 20.49]], "relaxed_positions_A": [[0.01, 2.28, 6.74], [1.62, 9.1, 6.97], [0.0, 9.1, 9.03], [1.61, 2.27, 9.08], [0.0, 2.28, 11.37], [1.61, 0.0, 11.37], [0.0, 9.1, 13.63], [1.61, 2.28, 13.64], [6.43, 2.29, 15.94], [1.61, 0.0, 15.9], [0.01, 9.08, 18.13], [1.57, 2.29, 18.17], [0.01, 6.83, 6.74], [1.62, 4.55, 6.97], [0.0, 4.55, 9.03], [1.61, 6.83, 9.08], [0.0, 6.83, 11.37], [1.61, 4.55, 11.37], [6.44, 4.55, 13.63], [1.61, 6.83, 13.64], [0.0, 6.81, 15.94], [1.61, 4.55, 15.93], [0.01, 4.54, 18.25], [1.65, 6.82, 18.17], [3.22, 2.28, 6.74], [4.83, 9.1, 6.97], [3.22, 9.1, 9.03], [4.83, 2.27, 9.08], [3.22, 2.28, 11.37], [4.83, 0.0, 11.37], [3.22, 0.0, 13.63], [4.83, 2.28, 13.64], [3.21, 2.3, 15.94], [4.83, 0.0, 15.9], [3.2, 0.03, 18.13], [4.81, 2.27, 18.16], [3.22, 6.83, 6.74], [4.83, 4.55, 6.97], [3.22, 4.55, 9.03], [4.83, 6.83, 9.08], [3.22, 6.83, 11.37], [4.83, 4.55, 11.37], [3.22, 4.56, 13.63], [4.83, 6.83, 13.64], [3.22, 6.82, 15.94], [4.83, 4.55, 15.93], [3.21, 4.57, 18.25], [4.85, 6.84, 18.16], [5.91, 1.52, 31.51], [2.69, 1.52, 31.67], [1.61, 0.01, 28.97], [0.54, 3.04, 28.87], [5.9, 1.53, 26.23], [2.68, 1.53, 26.23], [1.61, 0.01, 23.42], [0.47, 3.01, 23.64], [6.21, 1.73, 20.66], [3.03, 1.83, 20.54], [1.62, 4.56, 31.51], [4.84, 4.56, 31.67], [3.75, 3.04, 28.97], [2.68, 6.08, 28.87], [1.6, 4.56, 26.23], [4.82, 4.56, 26.23], [3.71, 3.04, 23.57], [2.74, 6.12, 23.64], [1.61, 4.56, 21.12], [4.83, 4.56, 20.9], [3.76, 7.59, 31.51], [0.55, 7.59, 31.67], [5.9, 6.08, 28.97], [4.83, 0.01, 28.87], [3.75, 7.6, 26.23], [0.53, 7.6, 26.23], [5.94, 6.09, 23.57], [4.83, 0.01, 23.39], [3.45, 7.39, 20.67], [0.19, 7.29, 20.54]], "largest_force_eV_per_A": 0.017}, "run_times": ["structure search with the learned potential PET-MAD and D3 (78 atoms): 83 s on 16 vCPUs (AMD EPYC).", "r²SCAN+rVV10 relaxation of a slab in our DFT code, 3 runs (30 to 78 atoms): 18 to 211 s each on 16 vCPUs (AMD EPYC, Intel Xeon).", "r²SCAN+rVV10 single point of a slab in our DFT code, 3 runs (30 to 78 atoms): 27 to 464 s each on 16 vCPUs (AMD EPYC, Intel Xeon)."]}